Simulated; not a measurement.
{"formula": "Ca3Ce2PaP6", "space_group": "C2/m", "property": "band gap", "method": {"name": "HSE06, without phonons or spin–orbit coupling", "program": "dft", "known_error": "In our tests HSE06 and r²SCAN disagreed on which magnets are half-metals, as on Co₂MnSi and Co₂FeSi, and we have no test of one spin's gap against measurement."}, "notes": ["The run keeps the crystal's symmetry, so it could miss a gap that needs orbitals or charges to order.", "HSE06 exaggerates a metal's splitting of the spins, and can make a half-metal of one that really has no such gap, or no moments.", "The remaining notes are on the crystal's structure and ground state.", "Few compounds of Pa have been made, so a missing competing phase is likelier than usual.", "r²SCAN leaves the 4f electron of trivalent Ce at the Fermi level, which can make an insulator a metal. A partly filled 4f shell has several states in r²SCAN, and a calculation can end in one that is up to 0.1 eV per atom above the lowest.", "r²SCAN can give a metal moments that are too large, or that the real one lacks, and can choose the wrong order."], "caution": "The crystal's structure or ground state is in some doubt; see the notes after the results.", "values": {"band_gap_eV": 0.0, "gap_of_one_spin_eV": 1.15, "sizes_of_the_largest_moments_within_atomic_spheres_μB": {"Ce": 0.78}}, "structure": {"cell": {"a": 7.178, "b": 12.429, "c": 7.082, "beta": 109.78}, "sites": [["Ca", "2a", 0, 0, 0], ["Ca", "4g", 0, 0.3316, 0], ["Ce", "4h", 0, 0.1664, 0.5], ["Pa", "2d", 0, 0.5, 0.5], ["P", "4i", 0.2558, 0, 0.7314], ["P", "8j", 0.2386, 0.339, 0.7332]], "relaxed_in": "r²SCAN", "starting_structure": "a calculated one from the Alexandria database"}, "ground_state": {"method": "r²SCAN", "program": "dft", "energy_above_hull_meV_per_atom": 2, "band_gap_eV": 0.0, "band_gap_with_spin_orbit_eV": 0.0, "magnetic_order": "ferromagnetic", "kind_of_order_is_decided_in_this_method": false}, "notes_on_the_results": {"notes": ["It is a half-metal in HSE06: the minority spin has a gap of 1.15 eV, with the Fermi level about 0.3 eV above the gap's lower edge.", "In r²SCAN it is a half-metal too.", "The remaining notes are on the crystal's structure and ground state.", "The magnetic order is undecided, since the lowest states are too close to rank with confidence.", "The ground state's Fermi level lies less than 0.1 eV above a gap of about 0.6 eV, with 1 electron between them for every 12 atoms. DFT can miss strong correlation in the 5f bands of protactinium, so the real states at the Fermi level may be quite different."]}, "run_times": {"this_property": ["HSE06 single point with band energies (12 atoms, 4×4×4 k-mesh, bands at 6 k-points, spin-polarised): 44 min on 16 vCPUs (Intel Xeon).", "HSE06 single point with band energies (12 atoms, 4×4×4 k-mesh, bands at 6 k-points, spin-polarised): 9.7 min on 32 vCPUs (Intel Xeon).", "PBEsol+U single point, 2 runs (12 atoms, 8 k-points, spin-polarised): 26 to 27 s each on 4 vCPUs (Intel Xeon).", "PBEsol+U search for the lowest filling of the orbitals (12 atoms, 8 k-points, spin-polarised, light settings): 69 s on 4 vCPUs (Intel Xeon).", "Together these used 17 vCPU-hours."]}}